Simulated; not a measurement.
{"formula": "La2SiO5", "space_group": "P2_1/c", "property": "pair of antisites", "of": {"defect": "La and Si on each other's sites", "charge": 0}, "method": {"name": "r²SCAN supercell, relaxed in a fixed cell", "program": "dft", "known_error": "It wasn't checked against measurement; in our tests larger cells changed it by up to 0.52 eV, and may change it by more where the two atoms aren't neighbours or leave their sites."}, "notes": ["Only the neutral defect was calculated, though in a crystal with a gap a charged one may cost less.", "An element's sites are numbered in the order in which the structure lists them.", "The remaining notes are on the crystal's structure and ground state.", "A crystal with this formula and space group has been made, but this one began from another, predicted structure, and needn't have the same arrangement of atoms.", "The gap in r²SCAN is typically 20 to 30% too narrow, by our tests."], "values": {"energy_to_exchange_two_nearby_atoms_eV": null}, "structure": {"cell": {"a": 4.28, "b": 10.501, "c": 10.494, "beta": 90.72}, "sites": [["La", "4e", 0.2398, 0.0626, 0.139], ["La", "4e", 0.2447, 0.7081, 0.0787], ["Si", "4e", 0.3325, 0.1359, 0.7004], ["O", "4e", 0.2322, 0.2476, 0.2987], ["O", "4e", 0.2336, 0.5137, 0.2216], ["O", "4e", 0.2471, 0.5973, 0.4821], ["O", "4e", 0.2617, 0.1863, 0.5557], ["O", "4e", 0.2928, 0.6339, 0.7675]], "relaxed_in": "r²SCAN", "starting_structure": "a calculated one from the Alexandria database"}, "ground_state": {"method": "r²SCAN", "program": "dft", "energy_above_hull_meV_per_atom": 66, "magnetic_order": "none"}, "notes_on_the_results": {"notes": ["Its energy isn't settled. Of the 41 atoms over 5.0 Å away, it moves 3 by more than the 0.5 Å that is allowed. The largest such move is O's 2.14 Å, so the supercell may be too small for it, or the crystal unstable. In a supercell of 96 atoms that repeats every 10.5 Å, the calculation gave 3.19 eV for the exchange of La1–Si (3.23 Å). The swap is set against the supercell relaxed without it, which lies 0.04 eV under the undistorted crystal. A lone swap's energy in this crystal may be very different, so nothing here counts as a value. A learned potential (PET-OMat) gave DFT its first guess.", "The remaining notes are on the crystal's structure and ground state.", "The crystal lies 66 meV per atom above another structure of this formula, one from the Materials Project in space group P2_1/c too but with its atoms arranged differently."]}, "run_times": {"this_property": ["The learned potential PET-OMat, relaxations of a supercell with an antisite pair (96 atoms, 7 defect positions): 3.3 min on 16 vCPUs (AMD EPYC).", "r²SCAN relaxation in a fixed cell, 9 runs (96 atoms, 6 k-points): from 56 s (10 steps) to 2.1 min (12 steps) on 16 vCPUs, summing to 12 min.", "r²SCAN single point, 19 runs: from 23 s to 1.7 min (both of those: 96 atoms, 6 k-points, spin-polarised) on 16 vCPUs, summing to 15 min.", "r²SCAN single point (32 atoms, 18 k-points): 38 s on 4 vCPUs (Intel Xeon).", "Together these used 8.3 vCPU-hours.", "Its runs, timed or not, include those on the perfect crystal."]}}